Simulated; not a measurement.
{"material": "amorphous SiO₂/largely crystalline HfO₂ with an oxide layer of 75% Eu and 25% Rb", "family": "dipole layers between amorphous silica and largely crystalline hafnia", "design": {"dopant": "Rb", "codopant": "Eu", "share": 75}, "added_cations_1e14_per_cm2": {"Eu": 5.44, "Rb": 1.81}, "method": "Learned potentials made this structure. NEP89 quenched the two films, and PET-MAD relaxed them, and then, with every mass set to 25 u, melted the middle of the stack at 5000 K, held it at 3200 K for 4.5 ps, cooled it to 1400 K in 9 ps and then to 100 K, and relaxed it. r²SCAN in VASP at 420 eV (PAW, Γ point, dipole correction) then relaxed it for up to 12 steps, towards 0.12 eV/Å. Atoms tagged 0 stayed where the potentials put them, and those tagged 2 moved as one body. A threshold shift is the vacuum step of a blank, which is the same stack with a layer of HfO₂, less this stack's. The learned potential is poor for open 4f shells, so it melted Y in place of Eu, and only the DFT relaxation tells the two apart. There Eu is trivalent, with its 4f electrons held in the core, so their levels are left out of the gap. Our DFT code has no PAW file of Eu, Gd or Yb with 4f in the core, so VASP calculated these cells. The undoped ones are our DFT code's.", "check_against_measurements": "This method missed its check: for six elements, differences between mean shifts were 0.32 V off, where 0.25 was allowed and predicting no change gives 0.44. That supports a large change's direction, and not its size. The other quantities are unchecked. No measured shift was compared for Eu. No measured shift was compared for Rb.", "limits": "There is no silicon channel, gate metal or fixed charge, and the layer was put at the interface by hand. The potentials have no explicit long-range electrostatics. PET-MAD's energies favour large dipoles more than r²SCAN's do, so it probably exaggerates differences between layers. The slab's free faces can set its gap. The melt's height is fixed by an assumed volume for each oxide, which the added thickness mostly repeats.", "note": "This is one small glass. Its step scatters from glass to glass by 0.6 to 1.2 V, depending on the layer, so only the mean of many is a prediction. A state's shares are of its weight inside VASP's PAW spheres, and another division would give other shares.", "zero_of_the_shifts": "The blank only adds HfO₂ to HfO₂, which should shift nothing, yet its vacuum step lies 0.26 ± 0.05 V from that of the stack with no layer, for an unknown cause. So the zero of these shifts is unsure by about that much, and those from the blank were mostly more negative than the measured ones.", "threshold_shift_of_all_cells_V": {"mean": -0.809, "standard_error": 0.083, "cells": 127, "mean_from_the_stack_with_no_layer": -0.547}, "r2SCAN": {"vacuum_step_hafnia_less_silica_eV": 0.6, "slab_gap_eV": 3.636, "highest_filled_state_shares": {"O": 0.95, "Si": 0.0, "Hf": 0.05, "Eu": 0.0, "Rb": 0.0}, "lowest_empty_state_shares": {"O": 0.45, "Si": 0.32, "Hf": 0.01, "Eu": 0.22, "Rb": 0.01}, "threshold_shift_V": -2.149, "largest_force_left_eV_per_angstrom": 1.075, "dopants": {"Eu": {"effective_coordination_number": 5.52, "oxygen_bond_angstrom": 2.298, "share_of_its_oxygens_on_Si": 0.48, "share_of_its_oxygens_on_Hf": 0.52}, "Rb": {"effective_coordination_number": 5.22, "oxygen_bond_angstrom": 2.919, "share_of_its_oxygens_on_Si": 0.73, "share_of_its_oxygens_on_Hf": 0.45}}, "Si_O_Si_bridges": 42, "oxygens_on_one_Si": 12, "O_O_bonds": 0}, "structure_from_the_learned_potentials": {"cell_angstrom": [10.5, 10.5, 30.0], "elements": "O O Si O O O O O O O Si O O O Si Si O O Si Si O O Si Si O O Si O Si Si O Si Si Si Si Si O Si Si O Si O Si O O O O O Si O O O O O O Si O O O O O O O Si O O Si O O O O O Hf O O Hf O O O O O Hf Hf Hf O Hf O O O O Hf O O O Hf O O Hf Hf O O O O O O O Hf O O O Hf Hf Hf O O O O O O O O Hf O O O Hf Hf Hf O Hf O Hf O O Hf O O O O Hf Hf Hf O O Eu O O Rb O Rb Eu O O O O Eu Eu Eu Eu O O O", "tags": "010111010010110100001001011111000111000000000101000011110111110111111000211212212211112222212211112211211212211121122121221121121222211211221221111111111111111111", "positions_angstrom": [[8.918, 8.432, 8.668], [3.191, 10.189, 12.599], [9.775, 1.052, 7.434], [8.025, 10.208, 10.489], [9.806, 8.239, 11.192], [5.559, 0.443, 11.334], [4.837, 8.443, 8.266], [0.66, 6.509, 13.047], [6.283, 1.078, 8.882], [0.777, 1.049, 6.847], [5.916, 7.317, 11.387], [5.702, 6.305, 5.838], [0.806, 0.519, 11.512], [4.968, 6.561, 10.258], [7.134, 6.383, 6.71], [5.701, 6.748, 16.0], [3.78, 4.45, 5.583], [2.109, 9.531, 5.722], [1.842, 8.138, 6.563], [5.511, 2.351, 8.236], [8.912, 7.692, 13.61], [2.535, 3.349, 7.536], [4.111, 5.93, 6.233], [8.593, 3.414, 10.721], [6.579, 3.515, 8.013], [0.883, 5.052, 15.398], [0.386, 1.497, 10.291], [5.949, 4.121, 13.916], [10.25, 7.875, 12.764], [8.557, 8.658, 10.237], [4.159, 5.885, 7.857], [8.142, 3.76, 7.735], [2.794, 3.078, 9.106], [1.595, 10.482, 12.861], [2.824, 3.949, 11.95], [0.545, 5.008, 13.783], [8.94, 2.442, 7.135], [2.239, 0.499, 6.42], [9.228, 8.556, 7.077], [8.087, 7.658, 6.308], [5.133, 6.892, 8.7], [8.111, 5.044, 6.71], [3.501, 2.99, 6.272], [4.367, 2.756, 9.305], [4.866, 2.257, 6.762], [9.998, 2.669, 11.013], [2.849, 6.98, 5.914], [3.811, 5.135, 12.641], [3.508, 9.333, 8.595], [3.264, 0.193, 7.701], [6.653, 6.576, 8.252], [2.259, 8.384, 8.132], [7.238, 7.815, 10.62], [1.505, 4.014, 12.873], [3.853, 2.732, 12.067], [4.331, 9.887, 11.524], [0.204, 7.961, 6.62], [2.562, 4.218, 10.313], [7.351, 2.262, 10.872], [6.231, 6.195, 12.426], [5.048, 8.525, 11.989], [3.37, 2.556, 18.732], [8.663, 4.085, 9.246], [6.83, 0.779, 10.385], [3.523, 9.727, 10.132], [7.944, 4.476, 11.691], [4.488, 4.868, 14.167], [1.763, 1.928, 9.568], [4.67, 6.365, 14.763], [9.102, 10.183, 6.825], [2.8, 1.732, 5.489], [9.939, 0.973, 9.054], [10.251, 8.088, 24.084], [4.974, 0.031, 20.826], [10.036, 2.58, 18.629], [6.751, 2.84, 24.086], [1.37, 5.267, 20.887], [1.504, 4.133, 24.458], [3.251, 1.365, 22.697], [4.923, 8.015, 20.595], [10.249, 9.339, 22.5], [3.251, 2.839, 24.084], [4.896, 1.288, 19.089], [10.233, 9.156, 20.379], [1.458, 2.767, 20.507], [8.494, 6.557, 19.284], [8.501, 1.694, 24.511], [3.251, 6.616, 22.699], [6.752, 6.615, 22.698], [8.499, 9.383, 24.458], [8.501, 5.502, 22.986], [8.423, 10.474, 20.741], [10.252, 6.617, 22.695], [1.5, 1.692, 24.509], [0.038, 3.882, 16.933], [5.092, 5.244, 20.738], [3.134, 7.709, 18.779], [10.219, 3.783, 20.37], [3.251, 8.089, 24.086], [5.001, 1.693, 24.51], [1.489, 10.47, 20.822], [8.484, 7.967, 20.701], [10.25, 1.366, 22.698], [10.169, 10.416, 18.825], [1.304, 2.336, 16.729], [5.002, 6.943, 24.51], [4.828, 6.532, 19.161], [6.75, 9.338, 22.502], [10.25, 4.09, 22.504], [10.229, 7.603, 18.856], [6.699, 9.074, 20.402], [8.509, 1.155, 18.874], [6.752, 8.088, 24.085], [1.481, 7.984, 20.703], [10.456, 5.094, 18.631], [4.997, 4.133, 24.459], [8.498, 4.135, 24.46], [3.113, 5.248, 19.004], [6.751, 1.366, 22.699], [8.73, 3.674, 16.34], [8.503, 6.942, 24.511], [5.001, 0.252, 22.985], [7.172, 4.978, 18.773], [5.026, 2.7, 20.621], [3.251, 4.089, 22.5], [3.246, 3.788, 20.361], [6.792, 3.749, 20.377], [1.5, 0.253, 22.983], [8.482, 2.666, 20.56], [5.001, 5.503, 22.986], [5.0, 9.383, 24.459], [8.5, 0.254, 22.985], [6.751, 4.088, 22.502], [5.119, 5.875, 17.249], [3.205, 9.187, 20.355], [1.499, 9.383, 24.456], [8.231, 0.795, 16.913], [8.621, 5.257, 20.834], [3.251, 9.337, 22.501], [10.251, 2.839, 24.086], [1.494, 6.542, 19.34], [1.5, 5.503, 22.986], [1.5, 6.942, 24.51], [6.565, 10.341, 18.797], [7.929, 5.724, 13.732], [6.659, 2.464, 18.656], [3.32, 10.439, 18.782], [2.357, 7.789, 15.468], [3.651, 3.924, 15.13], [9.391, 1.631, 14.295], [3.044, 1.973, 15.565], [1.63, 0.928, 14.142], [7.131, 6.004, 15.769], [9.585, 4.4, 13.698], [6.755, 7.546, 18.912], [5.732, 4.012, 11.732], [6.428, 10.247, 16.646], [1.474, 1.282, 18.872], [6.71, 3.965, 16.912], [5.676, 8.329, 16.106], [4.897, 1.255, 16.698], [0.791, 9.082, 13.213]]}, "structure_after_r2SCAN": {"cell_angstrom": [10.5, 10.5, 30.0], "elements": "O O Si O O O O O O O Si O O O Si Si O O Si Si O O Si Si O O Si O Si Si O Si Si Si Si Si O Si Si O Si O Si O O O O O Si O O O O O O Si O O O O O O O Si O O Si O O O O O Hf O O Hf O O O O O Hf Hf Hf O Hf O O O O Hf O O O Hf O O Hf Hf O O O O O O O Hf O O O Hf Hf Hf O O O O O O O O Hf O O O Hf Hf Hf O Hf O Hf O O Hf O O O O Hf Hf Hf O O Eu O O Rb O Rb Eu O O O O Eu Eu Eu Eu O O O", "tags": "010111010010110100001001011111000111000000000101000011110111110111111000211212212211112222212211112211211212211121122121221121121222211211221221111111111111111111", "positions_angstrom": [[8.918, 8.432, 8.668], [3.124, 10.304, 12.57], [9.775, 1.052, 7.434], [8.005, 10.248, 10.476], [9.746, 8.278, 11.167], [5.538, 0.524, 11.355], [4.837, 8.443, 8.266], [0.596, 6.517, 12.836], [6.283, 1.078, 8.882], [0.777, 1.049, 6.847], [5.874, 7.4, 11.365], [5.702, 6.305, 5.838], [0.764, 0.497, 11.444], [4.95, 6.575, 10.254], [7.134, 6.383, 6.71], [5.144, 7.481, 15.629], [3.78, 4.45, 5.583], [2.109, 9.531, 5.722], [1.842, 8.138, 6.563], [5.511, 2.351, 8.236], [8.963, 7.735, 13.653], [2.535, 3.349, 7.536], [4.111, 5.93, 6.233], [8.609, 3.45, 10.744], [6.579, 3.515, 8.013], [0.812, 5.435, 15.352], [0.385, 1.516, 10.272], [5.761, 4.44, 13.92], [10.23, 7.921, 12.711], [8.516, 8.699, 10.216], [4.159, 5.885, 7.857], [8.142, 3.76, 7.735], [2.794, 3.078, 9.106], [1.519, 10.551, 12.837], [2.764, 4.006, 11.935], [0.49, 5.157, 13.772], [8.94, 2.442, 7.135], [2.239, 0.499, 6.42], [9.228, 8.556, 7.077], [8.087, 7.658, 6.308], [5.133, 6.892, 8.7], [8.111, 5.044, 6.71], [3.501, 2.99, 6.272], [4.367, 2.756, 9.305], [4.866, 2.257, 6.762], [10.033, 2.716, 10.991], [2.849, 6.98, 5.914], [3.711, 5.279, 12.444], [3.508, 9.333, 8.595], [3.264, 0.193, 7.701], [6.653, 6.576, 8.252], [2.259, 8.384, 8.132], [7.163, 7.897, 10.545], [1.54, 4.076, 13.027], [3.8, 2.812, 12.11], [4.286, 9.973, 11.533], [0.204, 7.961, 6.62], [2.486, 4.214, 10.295], [7.371, 2.292, 10.854], [6.252, 6.289, 12.386], [5.014, 8.607, 11.953], [2.358, 3.272, 18.326], [8.663, 4.085, 9.246], [6.816, 0.821, 10.398], [3.53, 9.78, 10.113], [7.985, 4.486, 11.757], [4.324, 5.306, 13.998], [1.77, 1.918, 9.544], [4.351, 6.876, 14.302], [9.102, 10.183, 6.825], [2.8, 1.732, 5.489], [9.939, 0.973, 9.054], [9.214, 8.842, 23.701], [3.978, 0.75, 20.462], [9.048, 3.332, 18.259], [5.714, 3.594, 23.703], [0.361, 6.016, 20.515], [0.467, 4.888, 24.075], [2.214, 2.119, 22.314], [3.905, 8.739, 20.213], [9.212, 10.094, 22.117], [2.214, 3.593, 23.701], [3.88, 1.989, 18.763], [9.179, 9.839, 20.018], [0.448, 3.521, 20.139], [7.41, 7.291, 18.869], [7.464, 2.448, 24.127], [2.214, 7.37, 22.315], [5.715, 7.369, 22.315], [7.462, 10.137, 24.075], [7.464, 6.257, 22.602], [7.392, 11.221, 20.438], [9.215, 7.372, 22.311], [0.463, 2.446, 24.125], [-0.724, 4.472, 16.605], [4.077, 5.974, 20.37], [2.116, 8.43, 18.426], [9.24, 4.554, 19.998], [2.214, 8.843, 23.702], [3.964, 2.447, 24.127], [0.441, 11.167, 20.458], [7.44, 8.7, 20.309], [9.214, 2.12, 22.315], [9.029, 11.105, 18.46], [0.268, 2.749, 16.335], [3.965, 7.697, 24.127], [3.828, 7.269, 18.772], [5.713, 10.092, 22.119], [9.213, 4.844, 22.121], [9.181, 8.271, 18.508], [5.676, 9.807, 20.048], [7.483, 1.956, 18.674], [5.715, 8.842, 23.702], [0.439, 8.712, 20.311], [9.624, 5.762, 18.219], [3.96, 4.888, 24.076], [7.461, 4.889, 24.077], [2.128, 5.975, 18.611], [5.714, 2.12, 22.315], [8.011, 4.652, 15.879], [7.466, 7.696, 24.127], [3.964, 1.007, 22.602], [6.071, 5.687, 18.41], [3.96, 3.434, 20.279], [2.214, 4.843, 22.117], [2.234, 4.522, 19.983], [5.733, 4.513, 20.043], [0.463, 1.007, 22.6], [7.494, 3.439, 20.194], [3.964, 6.257, 22.603], [3.963, 10.137, 24.075], [7.463, 1.008, 22.602], [5.714, 4.842, 22.119], [4.191, 6.944, 16.834], [2.177, 9.875, 20.008], [0.462, 10.138, 24.073], [7.145, 2.042, 16.609], [7.602, 6.015, 20.428], [2.214, 10.092, 22.118], [9.214, 3.593, 23.703], [0.482, 7.257, 18.962], [0.463, 6.258, 22.603], [0.463, 7.697, 24.127], [5.652, 11.08, 18.445], [7.782, 5.841, 13.982], [5.64, 3.155, 18.468], [2.336, 11.124, 18.452], [1.958, 8.109, 15.549], [3.618, 4.473, 15.143], [9.109, 1.683, 14.407], [2.256, 2.725, 15.417], [1.44, 1.053, 14.059], [6.546, 6.669, 15.717], [9.577, 4.444, 13.86], [5.731, 8.316, 18.549], [5.724, 4.118, 11.72], [5.613, 11.02, 16.25], [0.445, 1.922, 18.551], [5.868, 4.337, 16.546], [5.218, 9.061, 15.418], [4.007, 1.944, 16.533], [0.776, 9.115, 13.154]]}, "run_times": ["melt and quench of 2 cells with the learned potential PET-MAD, 64 runs (162 atoms): 2,958 to 5,435 s each on 4 vCPUs (AMD EPYC, Intel Xeon).", "r²SCAN relaxation in VASP, 127 runs (162 atoms): 1,085 to 6,194 s each on 16 vCPUs (AMD EPYC, Intel Xeon).", "HSE06 single point in VASP, 4 runs (162 atoms): 1,265 to 1,934 s each on 16 vCPUs (AMD EPYC, Intel Xeon)."]}